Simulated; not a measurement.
{"formula": "Y3Al2", "space_group": "P4_2/mnm", "property": "a calculation that gave no result", "of": {"calculation": "the spins' linear response", "settings": {"transition": "Curie", "functional": "r2SCAN"}}, "method": {"name": "the spins' linear response, for the crystal as relaxed in r²SCAN", "program": "dft"}, "notes": ["The remaining notes are on the crystal's structure and ground state.", "A real form can lie above another if it is made at high pressure or temperature. DFT can also misrank two forms, as r²SCAN puts rutile above anatase, and hcp Co above bcc."], "caution": "The crystal's structure or ground state is in some doubt; see the notes after the results.", "structure": {"cell": {"a": 8.249, "c": 7.667}, "sites": [["Y", "4d", 0, 0.5, 0.25], ["Y", "4f", 0.1538, 0.1538, 0], ["Y", "4g", 0.2981, 0.7019, 0], ["Al", "8j", 0.3827, 0.3827, 0.1964]], "relaxed_in": "r²SCAN", "starting_structure": "a calculated one from the Materials Project"}, "ground_state": {"method": "r²SCAN", "program": "dft", "energy_above_hull_meV_per_atom": 16, "magnetic_order": "ferromagnetic", "kind_of_order_is_decided_in_this_method": false}, "notes_on_the_results": {"notes": ["The calculation in r²SCAN gave no ordering temperature. In this calculation the moments die, so there is nothing to couple.", "The remaining notes are on the crystal's structure and ground state.", "The crystal lies 16 meV per atom above another structure of this formula, one built by analogy with a form of Y₃Ga₂, in space group I4/mcm.", "The magnetic order is undecided, since the lowest states are too close to rank with confidence. DFT often gives a metal weak moments that the real one lacks, so this one's may not be real."]}, "run_times": {"this_calculation": ["r²SCAN single point (20 atoms, 36 k-points, spin-polarised, light settings): 39 s on 4 vCPUs (AMD EPYC)."]}}